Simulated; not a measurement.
{"formula": "Ti5In2Si2", "space_group": "Cmce", "property": "Bader charges", "method": {"name": "r²SCAN, with Bader's analysis of the density", "program": "our DFT code", "known_error": "In our tests on over 100 crystals, our DFT code's and VASP's mean charges of an element differed by 0.01 e in the median, and by about 0.3 e at most, in perchlorates, where our DFT code's match a calculation with all the electrons."}, "notes": ["Sites are numbered by element in the order of the structure's list, and are given only where an element's atoms differ by 0.05 e or more.", "A Bader charge is not an oxidation state: in a salt it's usually smaller, and in an alloy it also counts how the atoms share the space.", "Our own script averages the atoms' charges, and gives any maximum of the density on a bond between two like atoms of a non-metal or metalloid to those atoms.", "Electrons between the atoms, as in an electride, count as an atom's unless the density has a maximum there."], "values": {"mean_charges_e": {"Ti": 1.14, "In": -1.05, "Si": -1.8}, "charges_of_unlike_sites_e": {"Ti1": 1.06, "Ti2": 1.16}, "mean_basin_volumes_Å3": {"Ti": 11.9, "In": 27.9, "Si": 21.1}}, "structure": {"cell": {"a": 13.874, "b": 6.772, "c": 6.698}, "sites": [["Ti", "4a", 0, 0, 0], ["Ti", "16g", 0.1158, 0.1779, 0.323], ["In", "8d", 0.2215, 0, 0], ["Si", "8f", 0, 0.1245, 0.6253]], "relaxed_in": "r²SCAN", "starting_structure": "a calculated one from the Alexandria database"}, "ground_state": {"method": "r²SCAN", "program": "our DFT code", "energy_above_hull_meV_per_atom": 96, "magnetic_order": "none"}, "run_times": {"this_property": ["Our DFT code, r²SCAN single point with Bader charges (18 atoms, 288 k-points): 30 s on 16 vCPUs (Intel Xeon)."]}}